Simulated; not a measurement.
{"formula": "WCo3", "space_group": "Pm-3m", "property": "electron–phonon coupling and superconductivity", "method": {"name": "An attempt at harmonic phonons and their coupling to the electrons by linear response in r²SCAN, without spin–orbit coupling, and then at the isotropic Eliashberg equations, with an assumed μ* of 0.13, the conventional value (arXiv:cond-mat/9604124), which we take at the phonons' root mean square energy", "program": "dft", "known_error": "In our tests on 39 superconductors it gave 0.3 to 5.5 times the measured transition temperature, and typically 1.3 times, on 20 its λ was typically 1.5 times the value inferred from experiment, and a few metals that hardly superconduct, or don't, got transitions of up to 12 K."}, "notes": ["The remaining notes are on the crystal's structure and ground state.", "r²SCAN puts the magnetic metals Cr, Fe and Co too low in energy beside many of their compounds, so one that has been made can seem unstable, most of all where that element is among its competing phases.", "r²SCAN can give a metal moments that are too large, or that the real one lacks, and can choose the wrong order."], "caution": "Some of these results are doubtful; see the notes after them.", "values": {"electron_phonon_coupling_lambda": null, "superconducting_temperature_K": null}, "structure": {"cell": {"a": 3.565}, "sites": [["W", "1a", 0, 0, 0], ["Co", "3c", 0, 0.5, 0.5]], "relaxed_in": "r²SCAN", "starting_structure": "a calculated one from the Open Quantum Materials Database"}, "ground_state": {"method": "r²SCAN", "program": "dft", "energy_above_hull_meV_per_atom": 147, "magnetic_order": "ferromagnetic"}, "notes_on_the_results": {"notes": ["No value is given. The ground state has moments, which a run in PBEsol didn't keep, and this calculation is of the crystal without them.", "The run for the linear response has 3.9 times as many states at the Fermi level as the ground state's, so its coupling could be that of another state. Relaxed again, its volume is 0.6% smaller. The run's numbers follow all the same. They may be far off.", "The DFT code relaxed the crystal again in r²SCAN, where its volume is 0.6% smaller. Linear response gave its harmonic phonons and their coupling to the electrons, on a mesh that stands for a supercell 12 Å wide. The electrons' smearing of 0.4 eV, with which the phonons were calculated, can hide a weak charge-density wave. For the sums over the Fermi surface, the phonons and their coupling were interpolated onto a much denser mesh.", "Coupling: λ = 0.33, with 1.26 states per eV per atom at r²SCAN's Fermi level. The density of states is averaged over much less than 0.1 eV, and a mean over that range differs from it. The phonons that couple have a logarithmic mean of 25.6 meV and a root mean square of 27.7 meV, so λ⟨ω²⟩ = 251 meV². That product goes inversely as the mass of the atoms that move, so it weighs light atoms most, and compares the strength of scattering only between crystals of like masses. The highest phonon is 37.3 meV.", "Phonons under 28.2 meV give half of λ. By wavevector, the 42% of the zone that couples most strongly gives half. The three lowest of the 12 branches give 21%. By the atoms that move, W gives 0.07 and Co gives 0.26.", "Transition: the isotropic Eliashberg equations give none down to 0.1 K with an assumed repulsion of μ* = 0.13, and 0.29 K with 0.10. The anisotropic equations, which let the gap vary over the Fermi surface as it can in a clean crystal, and follow the density of states away from the Fermi level, give 0.18 K.", "The coupling makes the electrons 1 + λ = 1.33 times as heavy, and with that their heat capacity over the temperature is γ = 15.76 mJ/(mol K²) per formula unit. The bands alone give a plasma energy of E = 4.1 eV and a Fermi speed of v = 0.24 × 10⁶ m/s, in the mean over directions. With no isotropic transition, no gap, penetration depth or coherence length is given.", "With an eighth of the points on the mesh for the Fermi surface, λ comes out 2% higher. The density of states on the mesh for the Fermi surface is 4% above the converged one, so λ is probably about as much too high. The figure that is given for the states at the Fermi level is the converged one, and not the mesh's. The phonons' own mesh wasn't refined.", "The Fermi level lies on a narrow peak, where the density of states is 60% above its mean over about 0.2 eV either way. The smeared phonons don't feel that peak, and scattering would wash it out, so λ may be too high. Spin–orbit coupling is left out, which may matter with W.", "The remaining notes are on the crystal's structure and ground state.", "Another structure of this formula, a measured one (COD 1524836) in space group P6_3/mmc, lies 59 meV per atom below the crystal."]}, "run_times": {"this_property": ["r²SCAN single point (4 atoms, 256 k-points): 4 s on 4 vCPUs (Intel Xeon).", "r²SCAN relaxation, 2 runs (4 atoms): 12 s (864 k-points, 5 steps) and 15 s (4,394 k-points, 2 steps) on 4 vCPUs (Intel Xeon).", "r²SCAN DFPT electron–phonon coupling with its ground state, Boltzmann resistivity and Eliashberg equations (4 atoms, 864 k-points, 32-point q-mesh, 16,384-point fine k- and q-mesh): 6.9 min on 16 vCPUs (AMD EPYC).", "Together these used 1.9 vCPU-hours."]}}